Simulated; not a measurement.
{"formula": "Ca14Zn4Al12O35", "space_group": "F23", "property": "band gap", "method": {"name": "HSE06, without phonons or spin–orbit coupling, but for the values that name the coupling", "program": "dft", "known_error": "In our tests on 31 oxides and halides of Zn, Cd, Ga, In, Ge, Sn or Sb, HSE06's gap was nearly always narrower than the measured one, by 0.55 eV on average."}, "structure": {"cell": {"a": 14.854}, "sites": [["Ca", "16e", 0.1139, 0.1139, 0.1139], ["Ca", "16e", 0.887, 0.887, 0.887], ["Ca", "24f", 0.2824, 0, 0], ["Zn", "16e", 0.3278, 0.3278, 0.3278], ["Al", "4a", 0, 0, 0], ["Al", "4b", 0.5, 0.5, 0.5], ["Al", "16e", 0.6382, 0.6382, 0.6382], ["Al", "24g", 0.5064, 0.25, 0.25], ["O", "4c", 0.25, 0.25, 0.25], ["O", "16e", 0.5684, 0.5684, 0.5684], ["O", "24f", 0.1298, 0, 0], ["O", "48h", 0.0562, 0.1492, 0.2527], ["O", "48h", 0.0768, 0.2395, 0.6516]], "relaxed_in": "r²SCAN", "starting_structure": "a calculated one from the Materials Project"}, "values": {"band_gap_eV": 0.4, "gap_type": "indirect", "valence_top_at": "W", "conduction_bottom_at": "L", "least_direct_gap_eV": 0.6, "least_direct_gap_at": "L", "band_gap_with_spin_orbit_eV": 0.4}, "ground_state": {"method": "r²SCAN", "program": "dft", "energy_above_hull_meV_per_atom": 64, "band_gap_eV": 0.29, "magnetic_order": "none"}, "notes_on_the_results": {"notes": ["At their nearest, the two edges' k-points lie 0.30 Å⁻¹ apart.", "Spin–orbit coupling doesn't change the gap in r²SCAN on this structure, and so is taken not to change HSE06's."]}, "run_times": {"this_property": ["HSE06 single point with band energies, 4 runs (65 atoms, 16 k-points): from 50 s (bands at 4 k-points) to 2.6 min (bands at 19 k-points) on 32 vCPUs, summing to 7.2 min.", "r²SCAN+SOC single point with band energies (65 atoms, 3×3×3 k-mesh, with a search for the band edges over many further k-points): 6.6 min on 16 vCPUs (Intel Xeon).", "Together these used 5.6 vCPU-hours.", "Of these, the runs added for a study of the band edges with spin–orbit coupling (methods run: r²SCAN+SOC) used 1.8 vCPU-hours.", "A calculation may also rest on runs that weren't added for it."]}}